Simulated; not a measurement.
{"formula": "V5O9", "space_group": "P-1", "property": "relaxed structure and ground state", "method": {"name": "LDA", "program": "dft", "in_general": "The crystal is relaxed with density functional theory in a plane-wave PAW code, using LDA, the local density approximation, with spin. DFT starts from a learned potential's guess (PET-MAD or PET-OMat) where that lies near the starting structure, and from the starting structure too where the guess goes far. A few collinear magnetic orders are tried wherever a moment survives, and the relaxation keeps the starting symmetry unless such an order lowers it. All this is at 0 K, for perfectly ordered crystals, without zero-point energy, spin–orbit coupling, a Hubbard U or long-range dispersion forces.", "caveats": ["The ground state's runs didn't search the filling of the open d or f shell, so a state of lower energy, perhaps with a gap, may have been missed.", "Its PAW files were made for PBE, and in tests two programs' LDA formation energies typically differed by 0.01 eV per atom, and by 0.02 in oxides."]}, "structure": {"cell": {"a": 5.306, "b": 6.978, "c": 8.151, "alpha": 67.82, "beta": 75.75, "gamma": 69.14}, "sites": [["V", "1a", 0, 0, 0], ["V", "1c", 0, 0.5, 0], ["V", "2i", 0.3366, 0.1495, 0.5659], ["V", "2i", 0.2681, 0.6676, 0.5669], ["V", "2i", 0.3321, 0.6814, 0.1957], ["V", "2i", 0.3582, 0.1516, 0.2283], ["O", "2i", 0.0348, 0.6779, 0.7607], ["O", "2i", 0.0569, 0.6985, 0.4165], ["O", "2i", 0.0807, 0.6919, 0.0772], ["O", "2i", 0.2605, 0.9736, 0.1418], ["O", "2i", 0.2742, 0.9861, 0.8047], ["O", "2i", 0.266, 0.9658, 0.4697], ["O", "2i", 0.3802, 0.3461, 0.9801], ["O", "2i", 0.4096, 0.3573, 0.3186], ["O", "2i", 0.4194, 0.3624, 0.6366]], "relaxed_in": "LDA", "starting_structure": "a measured one from the Crystallography Open Database", "before_relaxation": {"space_group": "P-1", "cell": {"a": 5.472, "b": 7.002, "c": 8.352, "alpha": 69.5, "beta": 75.09, "gamma": 71.01}, "sites": [["V", "1a", 0, 0, 0], ["V", "1c", 0, 0.5, 0], ["V", "2i", 0.2776, 0.1763, 0.5753], ["V", "2i", 0.2829, 0.6731, 0.5795], ["V", "2i", 0.3466, 0.6634, 0.203], ["V", "2i", 0.35, 0.1549, 0.208], ["O", "2i", 0.0272, 0.6879, 0.7593], ["O", "2i", 0.063, 0.7005, 0.4184], ["O", "2i", 0.085, 0.6939, 0.0793], ["O", "2i", 0.2566, 0.9657, 0.1373], ["O", "2i", 0.2822, 0.9892, 0.8004], ["O", "2i", 0.3109, 0.9667, 0.4596], ["O", "2i", 0.3743, 0.3509, 0.977], ["O", "2i", 0.4056, 0.3499, 0.3226], ["O", "2i", 0.4173, 0.3655, 0.6333]]}}, "values": {"volume_Å3_per_atom": 9.25, "density_g_per_cm3": 5.11, "formation_energy_eV_per_atom": -2.685, "band_gap_eV": 0.0, "magnetic_order": "ferromagnetic", "net_spin_moment_μB_per_formula_unit": 1.51, "largest_atomic_spin_moment_μB": 0.76}, "measured": ["Measured at an unlisted temperature: a = 5.472 Å, b = 7.002 Å, c = 8.352 Å, α = 69.50°, β = 75.09° and γ = 71.01° (Journal of Solid State Chemistry, 1991; COD 1008536). The relaxed volume is 7.4% smaller. In the measured cell, the relaxed fractional coordinates put the farthest atom 0.32 Å from its measured place."], "notes_on_the_results": {"notes": ["Relaxed V₅O₉: space group P-1, 28 atoms in the primitive cell, 9.25 Å³ per atom, 5.11 g/cm³", "Neighbours: V1, V2, V4 and V5 have 6 O at 1.76 to 2.07 Å [VO₆ octahedron, uneven bonds, angles 79 to 102°]. V3 has 6 O at 1.86 to 2.03 Å and 3 V (1 at 2.47, 1 at 2.59 and 1 at 2.64 Å) [VO₆ octahedron, angles 81 to 98°]. V6 has 6 O at 1.84 to 2.00 Å and 1 V at 2.47 Å [VO₆ octahedron, angles 84 to 99°]. O1, O3, O4 and O5 have 3 V at 1.76 to 2.00 Å. O2 and O7 have 3 V at 1.76 to 2.03 Å. O6 has 4 V (1 at 1.91, 1 at 1.92 and 2 at 1.96 Å). O8 has 4 V (1 at 1.96, 2 at 2.03 and 1 at 2.07 Å). O9 has 4 V at 1.90 to 2.05 Å.", "Formation energy: −2.685 eV per atom, from bcc V (space group Im-3m) and O₂ molecules.", "Magnetism: ferromagnetic, with a net moment of 1.51 μB per formula unit (μ₀M = 0.136 T). The moments within atomic spheres, whose radii are about 0.4 of each atom's shortest bond and so grow with it, are V1 0.10, V2 0.76, V3 −0.05, V4 0.39, V5 0.26, V6 0.13 μB.", "This is the lowest state found from 79 collinear starts. On one structure close to the final one, rougher runs with fewer k-points give the states these energies in meV per magnetic atom, by the share of V4–V4 pairs that are opposed: parallel, 0; all at 3.04 Å and none at 4.37 Å, +8.1. With each relaxed and with the full k-points, the best other state (all at 3.04 Å and all at 4.37 Å) lies 4.4 meV per magnetic atom higher. The atoms that count as magnetic here are 3/10 of the V.", "Band gap (LDA): none, so it is a metal. The density of states at the Fermi level, averaged over about 0.1 eV, is 0.51 per eV per atom. Its spin polarisation is 29%, in favour of the majority spin."]}, "run_times": {"this_calculation": ["The learned potential PET-OMat, first guess at the structure, which DFT may not use (28 atoms): 11 s on 4 vCPUs (AMD EPYC).", "LDA single point, 25 runs: from 7 s (28 atoms, 90 k-points, light settings) to 3.5 min (56 atoms, 210 k-points, spin-polarised) on 16 vCPUs, summing to 15 min.", "LDA relaxation, 8 runs: from 19 s (28 atoms, 168 k-points, spin-polarised, 2 steps) to 9.4 min (56 atoms, 84 k-points, spin-polarised, 15 steps) on 16 vCPUs (AMD EPYC), summing to 26 min.", "LDA single point, 66 runs (spin-polarised, light settings): from 23 s to 7.8 min (both of those: 28 atoms, 90 k-points) on 16 vCPUs, summing to 2.2 h.", "LDA single point, with its SCF unconverged, 2 runs (spin-polarised, light settings): 2.0 min (56 atoms, 45 k-points) and 6.4 min (28 atoms, 90 k-points) on 16 vCPUs.", "LDA relaxation, with its SCF unconverged (28 atoms, 168 k-points, spin-polarised): 3.9 min on 16 vCPUs (AMD EPYC).", "LDA relaxation (28 atoms, 168 k-points, spin-polarised, 23 steps): 53 min on 32 vCPUs (AMD EPYC).", "LDA single point with band energies, 2 runs (28 atoms, 420 k-points, bands at 237 k-points, spin-polarised): 63 s to 1.9 min each on 16 vCPUs.", "Together these used 79 vCPU-hours."]}}